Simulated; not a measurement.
{"formula": "AuS2Br", "space_group": "C222_1", "property": "effective masses", "method": {"name": "r²SCAN+rVV10 without spin–orbit coupling or phonons, as the bare bands' conductivity masses, averaged over each edge's carriers at 300 K", "program": "The DFT code and BoltzTraP2 26.3.1", "known_error": "In our tests against HSE06 with spin–orbit coupling, r²SCAN's mean masses were 8% off for the electrons of 12 semiconductors and 13% off for the holes of nine, which were mostly too light."}, "notes": ["The layers lie in the ac plane.", "A carrier's mass is the harmonic mean over directions.", "The distance to the next band is the least at one k-point, among the states within 0.1 eV of the edge.", "Spin–orbit coupling on its heavy atoms can change the masses markedly."], "caution": "The crystal's structure or ground state is in some doubt; see the notes after the results.", "structure": {"cell": {"a": 8.433, "b": 11.731, "c": 4.182}, "sites": [["Au", "4a", 0.2175, 0, 0], ["S", "8c", 0.1118, 0.3836, 0.803], ["Br", "4b", 0, 0.1295, 0.25]], "relaxed_in": "r²SCAN+rVV10", "starting_structure": "a calculated one from the Alexandria database"}, "values": {"electron_mass_mₑ": 0.59, "electron_masses_by_direction_mₑ": {"along a": 0.39, "along c": 0.81, "along b": 0.82}, "electron_mass_within_layers_mₑ": 0.52, "electron_density_of_states_mass_mₑ": 0.74, "effective_density_of_conduction_states_at_300_K_per_cm3": 1.6e+19, "conduction_bottom_at": "Γ", "distance_to_the_next_conduction_band_eV": 0.02, "hole_mass_mₑ": 1.6, "hole_masses_by_direction_mₑ": {"along c": 0.59, "along a": 11, "along b": 12}, "hole_mass_within_layers_mₑ": 1.1, "hole_density_of_states_mass_mₑ": 4.9, "effective_density_of_valence_states_at_300_K_per_cm3": 2.7e+20, "valence_top_at": "Γ", "distance_to_the_next_valence_band_eV": 0.11}, "ground_state": {"method": "r²SCAN+rVV10", "program": "dft", "energy_above_hull_meV_per_atom": 23, "magnetic_order": "none"}, "notes_on_the_results": {"notes": ["The remaining notes are on the crystal's structure and ground state.", "In our tests on compounds of Rh, Ir, Pd, Pt or Au with oxygen or a halogen, so narrow a gap in r²SCAN+rVV10 was typically 45 to 65% narrower than HSE06's, which may itself be too wide."]}, "run_times": {"this_property": ["r²SCAN+rVV10 single point with band energies, 2 runs (8 atoms, 54 k-points): 4 s (bands at 1 k-point) and 13 s (bands at 54 k-points) on 4 vCPUs (AMD EPYC).", "r²SCAN+rVV10 single point with band energies, 5 runs (8 atoms, 54 k-points): from 11 s (bands at 253 k-points) to 16 s (bands at 320 k-points) on 16 vCPUs, summing to 66 s.", "BoltzTraP2, band interpolation and Boltzmann transport (8 atoms, 5 bands, 694 irreducible k-points): 23 s on 4 vCPUs (Intel Xeon).", "Together these used 20 vCPU-minutes."]}}